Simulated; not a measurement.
{"formula": "SrSbS2I", "space_group": "P2_1/m", "property": "electric field gradients and quadrupole couplings", "method": {"name": "r²SCAN+rVV10", "program": "dft", "known_error": "In our tests on 74 crystals, 83 quadrupole couplings of various elements lay typically 10% from the measured ones, and within 25% four times in five, though small ones can be far off."}, "notes": ["The gradients are for atoms at rest. Vzz is the tensor's principal value of largest size. A coupling is the size of eQVzz/h, for the isotope's tabulated quadrupole moment Q (Stone, IAEA, INDC(NDS)-0833, 2021). A site's number counts its element's sites in the structure's order.", "Spin–orbit coupling is left out, which can move the gradients at and beside Sb and I. In our tests it moved some heavy elements' by next to nothing, and Bi's in Bi₂Se₃ by over half.", "The remaining notes are on the crystal's structure and ground state.", "The gap in r²SCAN+rVV10 is typically 20 to 30% too narrow, by our tests."], "caution": "Some of these results are doubtful; see the notes after them.", "values": {"sites": {"Sr": {"Vzz_1e21_V_per_m2": 4.85, "asymmetry": 0.41, "isotope": "87Sr", "quadrupole_coupling_size_MHz": 35.7, "highest_NQR_line_MHz": 5.87}, "Sb": {"Vzz_1e21_V_per_m2": -27.9, "asymmetry": 0.84, "isotope": "121Sb", "quadrupole_coupling_size_MHz": 366, "highest_NQR_line_MHz": 99.3}, "S1": {"Vzz_1e21_V_per_m2": -12.8, "asymmetry": 0.42, "isotope": "33S", "quadrupole_coupling_size_MHz": 21.5, "highest_NQR_line_MHz": 11.1}, "S2": {"Vzz_1e21_V_per_m2": 13.3, "asymmetry": 0.14, "isotope": "33S", "quadrupole_coupling_size_MHz": 22.3, "highest_NQR_line_MHz": 11.2}, "I": {"Vzz_1e21_V_per_m2": -4.25, "asymmetry": 0.78, "Vzz_axis": "at 87° to its shortest bond (to Sr)", "isotope": "127I", "quadrupole_coupling_size_MHz": 70.7, "highest_NQR_line_MHz": 19.4}}}, "structure": {"cell": {"a": 7.368, "b": 5.273, "c": 8.906, "beta": 106.15}, "sites": [["Sr", "2e", 0.2009, 0.25, 0.4341], ["Sb", "2e", 0.1647, 0.25, 0.9224], ["S", "2e", 0.9313, 0.25, 0.0759], ["S", "2e", 0.9644, 0.25, 0.6566], ["I", "2e", 0.5723, 0.25, 0.3051]], "relaxed_in": "r²SCAN+rVV10", "starting_structure": "a calculated one from the Alexandria database"}, "ground_state": {"method": "r²SCAN+rVV10", "program": "dft", "energy_above_hull_meV_per_atom": 31, "magnetic_order": "none"}, "notes_on_the_results": {"notes": ["By Löwdin's projections, I's p orbital along the axis of Vzz holds 1.81 electrons, and the two across it 1.80 each on average. These counts move charge from anions to cations, so they compare only between sites with like neighbours, and to about 0.03 electron. In our tests an imbalance of under 0.2 electron followed the gradient poorly.", "Where the asymmetry is near 1, Vzz's sign and axis say little."]}, "run_times": {"this_property": ["r²SCAN+rVV10 single point with electric field gradients (10 atoms, 120 k-points): 13 s on 16 vCPUs (Intel Xeon).", "r²SCAN+rVV10 single point (10 atoms, 120 k-points): 6 s on 16 vCPUs (AMD EPYC).", "Together these used 5.1 vCPU-minutes."]}}